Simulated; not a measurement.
{"material": "amorphous B₆₅C₂₅H₁₀ at 1.639 g/cm³", "family": "covalent amorphous films", "design": {"base": "B", "second": "H", "second_percent": 10, "third": "C", "third_percent": 25, "fourth": null, "fourth_percent": 0, "packing": 64}, "nominal_atomic_percent": {"B": 65.0, "C": 25.0, "H": 10.0}, "method": "Learned potentials (NEPs) cooled 6 melts of about 109 atoms (starting temperature 2600 to 3200 K) at 5.8 to 6.9 K/ps, at the design's density. Of several coolings of each, the amorphous one of lowest energy was annealed by the learned potential PET-MAD. The amorphous ones were 6 from NEP89. r²SCAN+rVV10 then relaxed each glass's atoms at 0 K. Springs hindered gas molecules from forming while it was hot, and where there is Si they also hinder any O from bonding to C or H. The density is an input. So fast a quench leaves far more dangling bonds than a real film has, and the composition may really crystallise or unmix. VASP then calculated the cells in r²SCAN+rVV10 at one k-point, without spin. A cell counts as relaxed if no force is over 0.15 eV/Å. A learned potential proposes how the ions follow a strain or a field, and directions in which it slides are pinned. That can leave one cell's modulus a fifth too high. The moduli are Voigt's averages, an upper bound. Neighbours are counted within 0.4 Å of the sum of their covalent radii but not across four-membered rings, and their means are over the atoms other than hydrogen. The mean bond length averages each kind of bond's median, and leaves out bonds to hydrogen. The formation energy is from the elements' crystals and molecules, whose runs had their own cutoff and k-meshes, with no correction. The electrons' responses are plain r²SCAN's. The spectrum is of independent electrons on a finer mesh, with the empty bands raised by HSE06's shift. The index is at 633 nm, from ε∞ in a finite field, with that spectrum's dispersion. A defect's absorption can pull a cell's index below √ε∞.", "check_against_measurements": {"summary": "Against measurements on deposited films, at their measured densities, this method's mean error, and its root-mean-square error in a change, were: Young's modulus 15% high and 31% (9 cases, and 4 with no value); index 31% high and 76% (10 cases, and 7 with no value); dielectric constant κ 4% low and 23% (13 cases, and 1 with no value). Over amorphous materials of all sorts, they were 1% high and 2% for 50 bond lengths, and 1% high and 13% for 53 coordination numbers. The index did no better than predicting no change. No formation energy or thermal conductivity was compared.", "properties": {"Young's modulus": {"bar": "missed, with an error in a change of 31%, against a bar of 22% and 143% for predicting no change", "least_change_taken_as_resolved": "37%"}, "dielectric constant κ": {"bar": "missed, with an error in a change of 23%, against a bar of 15% and 40% for predicting no change", "least_change_taken_as_resolved": "27%"}, "mean bond length": {"bar": "missed, with an error in a change of 2.7% among films, against a bar of 2% and 22% for predicting no change", "least_change_taken_as_resolved": "4%"}, "mean coordination number": {"bar": "missed, with an error in a change of 13% (15% among films), against a bar of 10% and 69% for predicting no change", "least_change_taken_as_resolved": "17%"}}, "failed": {"refractive index": "an error in a change of 76%, against a bar of 3.5% and 18% for predicting no change"}}, "density_g_per_cm3": {"mean": 1.639, "standard_error": 0.0, "cells": 6}, "youngs_modulus_gpa": {"mean": 152.597, "standard_error": 4.589, "cells": 6}, "mean_coordination": {"mean": 4.678, "standard_error": 0.054, "cells": 6}, "mean_bond_length_angstrom": {"mean": 1.714, "standard_error": 0.002, "cells": 6}, "formation_energy_ev_per_atom": {"mean": 0.323, "standard_error": 0.012, "cells": 6}, "pressure_gpa": {"mean": -4.503, "standard_error": 0.759, "cells": 6}, "reuss_lower_bound_on_youngs_modulus_gpa": 132.972, "neighbours": {"B": {"B": {"number": 3.831, "median_distance_angstrom": 1.799}, "C": {"number": 1.113, "median_distance_angstrom": 1.598}, "H": {"number": 0.085, "median_distance_angstrom": 1.195}}, "C": {"B": {"number": 2.89, "median_distance_angstrom": 1.598}, "C": {"number": 0.671, "median_distance_angstrom": 1.467}, "H": {"number": 0.207, "median_distance_angstrom": 1.098}}, "H": {"B": {"number": 0.545, "median_distance_angstrom": 1.195}, "C": {"number": 0.515, "median_distance_angstrom": 1.098}}}, "notes_on_the_results": {"remarks": ["Cell 1 gave no response to a field. The electrons didn't reach self-consistency.", "Cell 2 gave no response to a field. The electrons didn't reach self-consistency.", "Cell 3 gave no response to a field. Its ε∞ was very uneven or far too large, as a level in the gap can make it, and is left out.", "Cell 4 gave no response to a field. The electrons didn't reach self-consistency.", "The cells that count have small voids, as 2% of their volume lies over 2.5 Å from any atom.", "HSE06's highest filled and lowest empty levels at Γ, which may be a defect's, lie 0.64, 0.50, 0.86, 0.90 eV apart in the cells. It puts the six levels on each side of the gap 0.46 eV further apart, on average, than r²SCAN does."]}, "run_times": ["melt and quenches on learned NEPs in LAMMPS, and an anneal on PET-MAD-S 1.6, 6 runs (109 to 110 atoms): 2,953 to 3,352 s each on 4 vCPUs (Intel Xeon).", "r²SCAN+rVV10 relaxation in VASP, 6 runs (109 to 110 atoms): 1,180 to 1,586 s each on 16 vCPUs (AMD EPYC, Intel Xeon).", "r²SCAN response to a field in VASP, with no result, 3 runs: 3,378 to 11,169 s each on 16 vCPUs (AMD EPYC).", "r²SCAN+rVV10 elastic constants in VASP, 6 runs (109 to 110 atoms): 733 to 2,104 s each on 16 vCPUs (AMD EPYC, Intel Xeon).", "HSE06 levels in VASP, 4 runs (109 to 110 atoms): 79 to 123 s each on 16 vCPUs (AMD EPYC).", "r²SCAN optical spectrum in VASP, 4 runs (109 to 110 atoms): 219 to 485 s each on 16 vCPUs (AMD EPYC, Intel Xeon).", "r²SCAN response to a field in VASP (110 atoms): 1,431 s on 16 vCPUs (Intel Xeon).", "a step, with no result: 289 s on 16 vCPUs (Intel Xeon)."]}